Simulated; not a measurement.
{"formula": "CaSnO3", "space_group": "Pnma", "property": "relaxed structure and ground state", "method": {"name": "MS2", "program": "VASP 6.6.1", "in_general": "The crystal is relaxed with density functional theory in VASP, a plane-wave PAW code, using MS2, a meta-GGA functional, with spin. DFT starts from a learned potential's guess (PET-MAD or PET-OMat) where that lies near the starting structure, and from the starting structure too where the guess goes far. A few collinear magnetic orders are tried wherever a moment survives, and the relaxation keeps the starting symmetry unless such an order lowers it. All this is at 0 K, for perfectly ordered crystals, without zero-point energy, spin–orbit coupling, a Hubbard U or long-range dispersion forces. VASP gives the energies, forces and stresses, and our own optimiser moves the atoms and the cell, with the stress corrected for the finite cutoff. In our tests, runs on one structure settled in states up to 0.17 eV per atom apart, and volumes were up to 8% too small."}, "values": {"volume_Å3_per_atom": 12.42, "density_g_per_cm3": 5.53, "formation_energy_eV_per_atom": -2.364, "band_gap_eV": 2.89, "least_direct_gap_eV": 3.0, "magnetic_order": "none"}, "structure": {"cell": {"a": 5.696, "b": 7.903, "c": 5.519}, "sites": [["Ca", "4c", 0.0542, 0.25, 0.4854], ["Sn", "4a", 0, 0, 0], ["O", "4c", 0.4597, 0.25, 0.6052], ["O", "8d", 0.2011, 0.5552, 0.6976]], "relaxed_in": "MS2", "starting_structure": "a measured one from the Crystallography Open Database", "before_relaxation": {"space_group": "Pnma", "cell": {"a": 5.681, "b": 7.906, "c": 5.532}, "sites": [["Ca", "4c", 0.0509, 0.25, 0.4869], ["Sn", "4a", 0, 0, 0], ["O", "4c", 0.4615, 0.25, 0.5994], ["O", "8d", 0.2019, 0.5514, 0.6992]]}}, "measured": ["Measured at an unlisted temperature: a = 5.681 Å, b = 7.906 Å and c = 5.532 Å (Vegas et al., Acta Crystallographica B, 1986; COD 9015404). The relaxed volume is the same. In the measured cell, the relaxed fractional coordinates put every atom within 0.04 Å of its measured place."], "notes_on_the_results": {"notes": ["Relaxed CaSnO₃: space group Pnma, 20 atoms in the primitive cell, 12.42 Å³ per atom, 5.53 g/cm³", "Neighbours: Ca has 8 O at 2.32 to 2.81 Å [1 more O at 3.30 Å]. Sn has 6 O at 2.07 Å [SnO₆ octahedron]. O1 has 2 Sn at 2.07 Å (145° apart) and 2 Ca at 2.32 and 2.40 Å. O2 has 2 Sn at 2.07 Å (147° apart) and 3 Ca (1 at 2.35, 1 at 2.61 and 1 at 2.81 Å). The shortest Ca–Sn distance is 3.22 Å, Ca–Ca 3.86 Å and Sn–Sn 3.95 Å.", "Formation energy: −2.364 eV per atom, from fcc Ca (space group Fm-3m), white Sn (space group I4_1/amd; MS2 puts this form 43 meV per atom lower than grey Sn) and O₂ molecules.", "Magnetism: no moments survive from a start with parallel spins.", "Band gap (MS2): 2.89 eV, indirect, from the zone-boundary point k = (0.5, 0, 0.5) to Γ. The least direct gap is 3.00 eV, at Γ. Here k is in the reciprocal axes of the conventional cell."]}, "run_times": {"this_calculation": ["VASP, MS2 single point (20 atoms, 24 k-points, spin-polarised, light settings): 5.5 min on 4 vCPUs (AMD EPYC).", "VASP, MS2 single point (20 atoms, 90 k-points): 4.4 min on 16 vCPUs (AMD EPYC).", "The learned potential PET-OMat, finite-difference Hessian to precondition DFT's relaxation (20 atoms): 8 s on 4 vCPUs (Intel Xeon).", "VASP, MS2 relaxation (20 atoms, 24 k-points, 3 steps): 7.3 min on 16 vCPUs (Intel Xeon).", "VASP, MS2 single point with band energies (20 atoms, 36 k-points, bands at 79 k-points): 9.9 min on 16 vCPUs (Intel Xeon).", "Together these used 6.1 vCPU-hours."]}}